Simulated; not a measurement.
{"formula": "RbI2", "space_group": "I4/mmm", "property": "effective masses", "method": {"name": "r²SCAN+rVV10 without spin–orbit coupling or phonons, as the bare bands' conductivity masses, averaged over each edge's carriers at 300 K", "program": "The DFT code and BoltzTraP2 26.3.1", "known_error": "In our tests against HSE06 with spin–orbit coupling, r²SCAN's mean masses were 8% off for the electrons of 12 semiconductors and 13% off for the holes of nine, which were mostly too light."}, "notes": ["A carrier's mass is the harmonic mean over directions.", "The distance to the next band is the least at one k-point, among the states within 0.1 eV of the edge.", "Spin–orbit coupling on its heavy atoms can change the masses markedly.", "Coordinates of k are in the reciprocal axes of the conventional cell.", "The remaining notes are on the crystal's structure and ground state.", "The gap of a halide in r²SCAN+rVV10 is typically 25 to 35% too narrow, by our tests.", "With spin–orbit coupling a gap in r²SCAN+rVV10 is usually too narrow, so it needn't be nearer the real one than the gap without."], "values": {"electron_mass_mₑ": 0.81, "electron_masses_by_direction_mₑ": {"in the ab plane": 3.8, "along c": 0.32}, "electron_density_of_states_mass_mₑ": 1.3, "effective_density_of_conduction_states_at_300_K_per_cm3": 3.9e+19, "conduction_bottom_at": "zone-boundary point k = (0, 0, 1)", "distance_to_the_next_conduction_band_eV": 2.08, "hole_mass_mₑ": 0.83, "hole_masses_by_direction_mₑ": {"in the ab plane": 4.6, "along c": 0.31}, "hole_density_of_states_mass_mₑ": 4.8, "effective_density_of_valence_states_at_300_K_per_cm3": 2.7e+20, "valence_top_at": "near k = (0.19, 0.15, 1)", "distance_to_the_next_valence_band_eV": 0.05}, "structure": {"cell": {"a": 4.835, "c": 24.19}, "sites": [["Rb", "4e", 0, 0, 0.145], ["I", "4e", 0, 0, 0.3051], ["I", "4e", 0, 0, 0.4403]], "relaxed_in": "r²SCAN+rVV10", "starting_structure": "a calculated one, made by putting other elements into a structure from the Materials Project or the Crystallography Open Database and relaxing it with the learned potential PET-OMat"}, "ground_state": {"method": "r²SCAN+rVV10", "program": "dft", "energy_above_hull_meV_per_atom": 35, "magnetic_order": "none"}, "run_times": {"this_property": ["r²SCAN+rVV10 single point with band energies, 2 runs (6 atoms, 49 k-points): 8 s (bands at 1 k-point) and 13 s (bands at 30 k-points) on 4 vCPUs (Intel Xeon).", "r²SCAN+rVV10 single point with band energies, 5 runs (6 atoms, 49 k-points): from 6 s to 20 s (both of those: bands at 320 k-points) on 16 vCPUs, summing to 50 s.", "BoltzTraP2, band interpolation and Boltzmann transport (6 atoms, 4 bands, 678 irreducible k-points): 17 s on 4 vCPUs (AMD EPYC).", "Together these used 16 vCPU-minutes."]}}